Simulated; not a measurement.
{"formula": "ScTiIrO6", "space_group": "P-31c", "property": "dielectric response", "method": {"name": "PBEsol+U (U = 2.5 eV on Ir) perturbation theory, at 0 K, in its magnetic order", "program": "dft", "known_error": "In our tests of PBEsol on magnetic insulators, nearly all with a U, the electronic permittivity was typically 17% above the measured one (17 crystals, whose mean errors ran from 5 to 40%), and the static one typically 15% off, mostly too high, and at worst by about 43% (19, many measured at room temperature), but no tested crystal had a moment on a 4d or 5d metal."}, "notes": ["The indices and the reflectance, at normal incidence, hold well below the gap and above the vibrations, and the polarisability is by Clausius and Mossotti's relation. A single permittivity is a mean over directions, and the single index and the reflectance follow from the mean electronic permittivity. The principal indices are listed lowest first, and the birefringence is their spread.", "Tensors have x along a and y in the plane of a and b.", "The listed frequencies are harmonic, at Γ and transverse, with each degenerate set given once. Stability away from Γ wasn't calculated.", "The static permittivity is for a cell that keeps its shape, so it leaves out any part from a piezoelectric strain.", "The remaining notes are on the crystal's structure and ground state.", "The magnetic orders were compared without spin–orbit coupling, which is strong on Ir, and can change which is lowest.", "r²SCAN can choose the wrong magnetic order, or give one to a crystal that really has none."], "caution": "Some of these results are doubtful; see the notes after them.", "structure": {"cell": {"a": 5.027, "c": 9.184}, "sites": [["Sc", "2b", 0, 0, 0], ["Ti", "2c", "1/3", "2/3", 0.25], ["Ir", "2d", "2/3", "1/3", 0.25], ["O", "12i", 0.0004, 0.3446, 0.1343]], "relaxed_in": "r²SCAN", "starting_structure": "a calculated one from the Alexandria database"}, "values": {"static_permittivity": 38.9, "electronic_permittivity": 13.3, "ionic_permittivity": 25.7, "refractive_index": 3.64, "principal_refractive_indices": [3.095, 3.734, 4.031], "birefringence": 0.936, "reflectance_below_the_gap": 0.324, "electronic_polarisability_Å3_per_formula_unit": 19.1, "static_permittivity_tensor": [[46.6, 0, 3.1], [0, 46.2, 0], [3.1, 0, 24.0]], "electronic_permittivity_tensor": [[16.1, 0, 0.81], [0, 13.9, 0], [0.81, 0, 9.68]], "born_charges_e": [{"site": "Sc", "mean": 4.89, "tensor": [[3.89, -0.85, 0.4], [0.79, 4.68, 0.12], [-0.02, -0.02, 6.09]]}, {"site": "Ti", "mean": 5.95, "tensor": [[7.92, -0.67, -0.17], [-0.59, 7.34, -0.69], [0.35, 0.85, 2.58]]}, {"site": "Ir", "mean": 4.33, "tensor": [[4.03, 1.51, 0.39], [1.44, 5.69, 0.47], [0.4, 0.83, 3.26]]}, {"site": "O1", "mean": -2.51, "tensor": [[-2.01, -0.38, -1.06], [0.19, -3.43, -0.01], [-1.27, -0.26, -2.09]]}, {"site": "O2", "mean": -2.61, "tensor": [[-3.63, 1.93, -0.26], [0.61, -2.21, 0.73], [0.02, 1.48, -1.98]]}, {"site": "O3", "mean": -2.46, "tensor": [[-3.07, -0.07, 1.55], [0.44, -2.45, 0.65], [0.75, 0.87, -1.88]]}, {"site": "O4", "mean": -2.48, "tensor": [[-2.66, 0.72, -0.51], [0.08, -2.72, 1.8], [0.45, 1.11, -2.05]]}, {"site": "O5", "mean": -2.48, "tensor": [[-2.89, 0.57, 0.29], [0.9, -2.51, 0.99], [0.52, 1.23, -2.05]]}, {"site": "O6", "mean": -2.62, "tensor": [[-1.57, 0.64, -0.63], [-0.7, -4.4, -0.45], [-1.2, -0.68, -1.88]]}], "infrared_active_frequencies_cm-1": [100, 102, 107, 131, 156, 172, 179, 203, 206, 219, 226, 232, 245, 245, 276, 277, 281, 293, 307, 310, 316, 319, 326, 329, 332, 347, 381, 395, 396, 402, 410, 427, 439, 475, 480, 494, 500, 554, 562, 562, 577, 579, 593, 598, 598, 619, 640, 645, 657, 713, 727], "permittivity_that_each_adds": [0.59, 0.29, 0.47, 0.68, 0.55, 3.03, 2.2, 0.97, 0.18, 2.46, 0.5, 0.33, 0.31, 1.3, 2.07, 0.75, 0.05, 1.24, 0.01, 0.34, 0.13, 0.64, 0.02, 0.01, 0.01, 0.0, 0.02, 2.05, 0.32, 1.13, 0.14, 0.34, 0.21, 0.03, 0.0, 0.34, 0.69, 0.02, 0.01, 0.44, 0.16, 0.16, 0.03, 0.13, 0.08, 0.19, 0.02, 0.01, 0.0, 0.0, 0.0], "other_optical_frequencies_cm-1": [], "highest_polar_longitudinal_frequency_cm-1": 727}, "ground_state": {"method": "r²SCAN", "program": "dft", "energy_above_hull_meV_per_atom": 74, "magnetic_order": "antiferromagnetic", "kind_of_order_is_decided_in_this_method": false}, "notes_on_the_results": {"notes": ["In r²SCAN the gap is under 0.3 eV, so the crystal was relaxed again in PBEsol+U, with a U of 2.5 eV on Ir. These results are for that crystal, and the structure that is given is the one from which it began. The new cell is 0.9% smaller, with the space group Cc, and its gap on the k-mesh is 0.48 eV. Any axes, sites and symmetries in these results are that group's.", "The k-mesh may be coarse for the vibrations. It wasn't refined further, since a small error in their forces would change the static permittivity by under 4%.", "The least direct gap is only 0.51 eV in PBEsol+U, whose gaps are usually too narrow, so the electronic permittivity and the figures that grow with it may be too large. In our tests r²SCAN's ε∞ was 7% above measurement in GaAs, but 29% in Cu₂O, whose band edge has d states.", "Of the 25.7 that the ions add to the mean permittivity, 3.03 comes from the vibration at 172 cm⁻¹ (kinetic energy 47% Sc and 36% Ti), 2.46 from that at 219 cm⁻¹ (51% Sc, 35% O and 13% Ti) and 2.20 from that at 179 cm⁻¹ (51% Sc and 33% Ti). The lowest vibration that adds 0.1 or more is at 100 cm⁻¹ (65% Ir, 20% O and 15% Ti), and adds 0.59. The polar vibrations' mean frequency, weighted by what each adds and taken over inverse squares, is 210 cm⁻¹.", "The lowest optical vibration's kinetic energy is 65% Ir, 20% O and 15% Ti, and the highest one's 86% O.", "Spin–orbit coupling closes the gap in r²SCAN, so these values, which leave it out, may be far off.", "With so narrow a gap the electronic permittivity can be far off.", "The remaining notes are on the crystal's structure and ground state.", "The magnetic order is undecided, since the lowest states are too close to rank with confidence.", "The Ir ions lie on a symmetry axis and, by a rough count from the net moment, may have their d level partly filled, and no run started from a Jahn–Teller distortion that alternates from ion to ion. So r²SCAN could have missed a gap that needs such a distortion, or an order of the orbitals or charges.", "Without a U, the gap in r²SCAN of a compound with moments on an open d shell can be several times too narrow.", "By the formula's charges, its Ir has four 5d electrons, and in an octahedron spin–orbit coupling usually leaves such an ion with no moment (J = 0). So the real crystal may well have no moments on Ir, and no order of them. In our tests K₂OsBr₆ and Ba₂YIrO₆ kept their moments even with the coupling, though both are really non-magnetic (Warzanowski et al., doi:10.1103/PhysRevB.108.125120, 2023; and Hammerath et al., arXiv:1707.06027, 2017)."]}, "run_times": {"this_property": ["r²SCAN+U single point (18 atoms, 48 k-points, spin-polarised): 12 s on 4 vCPUs (Intel Xeon).", "r²SCAN+U single point (18 atoms, 600 k-points, spin-polarised): 35 s on 16 vCPUs (Intel Xeon).", "r²SCAN+U relaxation, 2 runs (18 atoms, spin-polarised): 24 s (256 k-points, 2 steps) and 29 s (144 k-points, 5 steps) on 16 vCPUs (Intel Xeon).", "PBEsol+U single point, 14 runs (18 atoms, spin-polarised): from 26 s to 1.7 min (both of those: 48 k-points) on 4 vCPUs (Intel Xeon), summing to 13 min.", "PBEsol+U single point (18 atoms, 240 k-points, spin-polarised): 49 s on 16 vCPUs (Intel Xeon).", "PBEsol+U search for the lowest filling of the orbitals, 3 runs (18 atoms, 18 k-points, spin-polarised, light settings): 37 s to 3.8 min each on 4 vCPUs (Intel Xeon), summing to 6.8 min.", "PBEsol+U relaxation, 4 runs (18 atoms, spin-polarised): from 35 s (180 k-points, 2 steps) to 2.1 min (144 k-points, 12 steps) on 16 vCPUs (Intel Xeon), summing to 5.2 min.", "PBEsol+U single point with band energies, 3 runs (18 atoms, 180 k-points, spin-polarised): from 47 s (bands at 17 k-points) to 1.7 min (bands at 368 k-points) on 16 vCPUs (Intel Xeon), summing to 3.6 min.", "PBEsol+U DFPT Γ-point phonons, permittivity and Born charges with their ground state (18 atoms, 180 k-points, further k-points of its own for the field's response, spin-polarised): 17 min on 16 vCPUs (Intel Xeon).", "Together these used 9.0 vCPU-hours."]}}